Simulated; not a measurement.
{"what": "Decomposition of Hf(N(CH3)2)3Cp in the gas", "formula": "HfC11H23N3", "abbreviations": {"Cp": "cyclopentadienyl, C5H5"}, "about": "The first step by which one uncharged molecule falls into two, in the gas, which competes with atomic layer deposition. Routes of several steps, chains of radicals, reactions between molecules and those on surfaces weren't searched, and any of them can be far faster. The molecule is a precursor, a co-reactant or a possible by-product of a cycle that deposits a conductor, and may never have been made. Formulas show which atoms are joined, and no multiple bonds.", "method": {"program": "The DFT code, in Gaussian basis sets, with all electrons and scalar relativity (X2C), but for the values that are marked as in plane waves.", "search": "The learned potential OrbMol-v2 searched each species' shapes, conformers and spins. It also ranked the breaking of every bond outside a ring, and the usual eliminations, in which an atom or group moves through a ring of up to six to another that then leaves. It sought the saddles of up to six with low products. DFT followed the loss of each ligand from a metal, and what the potential found likeliest of the rest. Retro-ene steps, those that break two bonds of a ring, and most within one alkyl group weren't searched.", "structures": "The lowest few forms of each low spin, and the saddles, were relaxed in PBE0-D3(BJ), which also gave the harmonic vibrations. That used x2c-TZVPPall on C and H, and the energies' basis on other atoms.", "energies": "Single points on those structures, each with a search for lower electronic states, in x2c-TZVPPall (quadruple zeta from K on) with added diffuse functions, and with no counterpoise correction. Open shells are unrestricted, and so is a singlet where that lowers it. Each species has the spin that is lowest in ωB97M-V, which is the main method, and a saddle has the molecule's. ωB97M(2) is a double hybrid, which can fail badly for a partly filled d shell.", "plane_waves": "Four functionals that are used on metals' surfaces are shown for comparison, and enter no rate. They are PAW single points on the same structures and spins, with 10 Å or more between periodic images, and cutoffs centred on 510 or 570 eV. RPBE has no dispersion, and optB88-vdW is close kin to rev-vdW-DF2, so their agreement shows little.", "thermal_terms": "An ideal gas of rigid rotors with unscaled harmonic vibrations, in one conformer. The entropy of modes under about 100 cm⁻¹ is damped by Grimme's formula. All the methods share these terms, and the spin–orbit shift.", "charges_and_bond_orders": "Intrinsic charges come from the DFT code's own form of intrinsic atomic orbitals, and bond orders are Wiberg–Mayer indices in similar orbitals.", "rates": "A channel with a saddle has transition-state theory's rate, with no tunnelling. One without is a rough ceiling, as no path was calculated: the equilibrium constant, times the rate at which its products would rejoin at every collision of hard spheres 5 Å across. That ceiling and kT/h cap every channel. A barrier to rejoining, a change of spin or the need to line up can make the real rate lower by powers of ten. Each is then slowed to 100 Pa of N2 by Lindemann and Hinshelwood's formula, with strong collisions and harmonic states. They're forward rates alone, and an error of 10 kJ/mol changes one 8-fold at 300 °C. The shared entropies' error can be tenfold too, and isn't in the spread."}, "check_against_measurements": "A check on 9 measured activation energies (of β-hydride elimination from alkyls of B, Al and Ga, and of the decay of SiH4, Si2H6 and GeH4) missed its marks, as only 5 gave a saddle in PBE0. With ωB97M-V added for such saddles, 9 of the same cases give one, and ωB97M-V is off by a mean of 10 kJ/mol (6.3%), and most on Si2H6, whose saddle lies under its products. Its changes between like molecules are 83% off, and too few are clear for a verdict. On 36 measured main-group bond enthalpies (nearly all to H, halogens or alkyls, and none of them to Ga or In), ωB97M-V is off by a mean of 10 kJ/mol (3.1%), and passes the marks that were set beforehand. On 30 measured transition metals' bond enthalpies (nearly all to F, Cl or methyl, and none of them to Zr or Hf), ωB97M-V is off by a mean of 18 kJ/mol (4.8%), and passes the marks that were set beforehand. Those had too few cases like this molecule's fastest channel to check it. Against 5 measured rates of silanes' and aluminium alkyls' eliminations at high pressure, the rates were off by a mean factor of 18.1 in ωB97M-V, 19.8 in PBE0-D3(BJ) and 86.0 in r²SCAN-D4. As free-energy barriers, in ωB97M-V, 8 differences between them of over 0.2 eV (0.68 on average) were 29% off, and 100% had the right sign. So ωB97M-V missed our pass mark (tenfold, with differences under 50% off and 85% right in sign). No transition metal's rate was checked, nor the slowing at low pressure.", "searched": {"starts_of_the_molecule": 36, "channels_ranked_by_the_learned_potential": 12, "saddles_sought": 4, "saddles_that_it_found": 4}, "channels": [{"reaction": "Hf(N(CH3)2)3Cp → Hf(CH3NCH2)(N(CH3)2)Cp + HN(CH3)2", "how": "H moves from C to N through a ring of 5 atoms, and the bond between that N and Hf breaks", "products_less_the_molecule": {"enthalpy_at_298_K_kJ_per_mol": {"ωB97M-V": 218.2, "PBE0-D3(BJ)": 215.0, "r²SCAN-D4": 219.5, "ωB97M(2)": 220.1}, "agreement": "They agree on its sign, and span 5 kJ/mol, or 2% of ωB97M-V's.", "the_same_in_plane_waves": {"rev-vdW-DF2": 212.7, "r²SCAN+rVV10": 222.2, "optB88-vdW": 222.3, "RPBE": 156.1}, "PBE0-D3(BJ)_entropy_at_298_K_and_1_bar_J_per_mol_K": 170}, "saddle": {"notes": "It's the lowest of 32 tries with the learned potential, refined in PBE0-D3(BJ). Only the potential's own saddle, which lies close by, was followed downhill to both sides. In ωB97M-V's enthalpy it lies below the separate products.", "over_the_molecule": {"enthalpy_at_298_K_kJ_per_mol": {"ωB97M-V": 141.0, "PBE0-D3(BJ)": 126.2, "r²SCAN-D4": 126.4, "ωB97M(2)": 136.6}, "agreement": "They agree on its sign, and span 15 kJ/mol, or 10% of ωB97M-V's.", "the_same_in_plane_waves": {"rev-vdW-DF2": 119.4, "r²SCAN+rVV10": 125.5, "optB88-vdW": 127.7, "RPBE": 126.5}, "spin–orbit_shift_within_those_kJ_per_mol (self-consistent two-component PBE0's)": 0.3, "PBE0-D3(BJ)_entropy_at_298_K_and_1_bar_J_per_mol_K": -21}, "in_PBE0-D3(BJ)": {"imaginary_wavenumber_cm⁻¹": 1366, "breaking": [{"bond": "C–H", "length_Å": 1.519, "PBE0_order": 0.35}, {"bond": "Hf–N", "length_Å": 2.231, "PBE0_order": 0.52}], "forming": [{"bond": "N–H", "length_Å": 1.281, "PBE0_order": 0.43}], "atoms_Å": "Hf 0.000 0.000 0.000; C 2.310 -0.420 -0.252; H 2.695 -1.418 -0.501; H 1.527 0.216 -1.387; H 3.132 0.307 -0.344; N 1.646 -0.331 1.033; C 2.407 -0.406 2.237; H 1.763 -0.253 3.107; H 3.201 0.354 2.262; H 2.896 -1.384 2.347; C 1.209 2.344 -1.840; H 1.773 2.489 -0.914; H 1.897 2.516 -2.680; H 0.435 3.120 -1.884; N 0.652 1.014 -1.877; C 0.016 0.699 -3.134; H 0.675 0.925 -3.983; H -0.232 -0.363 -3.170; H -0.913 1.270 -3.279; C 0.108 -3.033 -0.590; H 0.312 -3.505 -1.562; H -0.456 -3.763 0.009; H 1.062 -2.861 -0.093; N -0.624 -1.799 -0.746; C -1.891 -2.043 -1.387; H -2.519 -2.738 -0.808; H -1.756 -2.490 -2.383; H -2.455 -1.118 -1.523; C -0.687 1.706 1.724; H 0.103 2.218 2.250; C -1.271 0.476 2.100; H -1.016 -0.106 2.973; C -2.254 0.146 1.141; H -2.870 -0.739 1.146; C -2.262 1.156 0.161; H -2.897 1.196 -0.711; C -1.288 2.119 0.520; H -1.056 3.019 -0.029"}}, "ceiling_on_the_forward_rate_at_300_°C": {"log10_per_s_in_100_Pa_of_N2": {"ωB97M-V": -1.1, "PBE0-D3(BJ)": -0.8, "r²SCAN-D4": -1.2, "ωB97M(2)": -1.3}, "in_ωB97M-V": {"at_high_pressure": {"log10_per_s": -1.1, "Arrhenius_energy_kJ_per_mol": 217, "log10_of_the_prefactor_per_s": 18.7}, "log10_of_the_share_of_10_Pa_of_this_reactant_that_this_step_alone_would_split_at_equilibrium": -3.4}}}, {"reaction": "Hf(N(CH3)2)3Cp → HfH(N(CH3)2)2Cp + CH3NCH2", "how": "H moves from C to Hf through a ring of 4 atoms, and the bond between that Hf and N breaks", "products_less_the_molecule": {"enthalpy_at_298_K_kJ_per_mol": {"ωB97M-V": 178.1, "PBE0-D3(BJ)": 188.3, "r²SCAN-D4": 184.4, "ωB97M(2)": 182.2}, "agreement": "They agree on its sign, and span 10 kJ/mol, or 6% of ωB97M-V's.", "the_same_in_plane_waves": {"rev-vdW-DF2": 173.0, "r²SCAN+rVV10": 187.0, "optB88-vdW": 175.7, "RPBE": 129.0}, "spin–orbit_shift_within_those_kJ_per_mol (self-consistent two-component PBE0's)": -0.1, "PBE0-D3(BJ)_entropy_at_298_K_and_1_bar_J_per_mol_K": 171}, "saddle": {"notes": "It's the lowest of 40 tries with the learned potential, refined in PBE0-D3(BJ). It was followed downhill to both sides in PBE0-D3(BJ).", "over_the_molecule": {"enthalpy_at_298_K_kJ_per_mol": {"ωB97M-V": 184.9, "PBE0-D3(BJ)": 196.6, "r²SCAN-D4": 189.6, "ωB97M(2)": 186.7}, "agreement": "They agree on its sign, and span 12 kJ/mol, or 6% of ωB97M-V's.", "the_same_in_plane_waves": {"rev-vdW-DF2": 181.6, "r²SCAN+rVV10": 188.6, "optB88-vdW": 179.8, "RPBE": 195.2}, "spin–orbit_shift_within_those_kJ_per_mol (self-consistent two-component PBE0's)": 0.1, "PBE0-D3(BJ)_entropy_at_298_K_and_1_bar_J_per_mol_K": -24}, "in_PBE0-D3(BJ)": {"imaginary_wavenumber_cm⁻¹": 119, "breaking": [{"bond": "C–H", "length_Å": 2.168, "PBE0_order": 0.1}, {"bond": "Hf–N", "length_Å": 2.642, "PBE0_order": 0.23}], "forming": [{"bond": "Hf–H", "length_Å": 1.919, "PBE0_order": 0.62}], "atoms_Å": "Hf 0.000 0.000 0.000; C 2.713 -0.940 0.104; H 3.087 -1.965 0.241; H 2.392 -0.850 -0.940; H 3.559 -0.251 0.236; N 1.633 -0.637 1.019; C 2.074 -0.786 2.376; H 1.271 -0.579 3.082; H 2.911 -0.110 2.607; H 2.428 -1.809 2.570; C -0.357 1.867 -2.241; H 1.139 1.343 -0.762; H 0.363 2.263 -2.963; H -0.670 2.538 -1.449; N -0.914 0.729 -2.369; C -0.504 -0.069 -3.504; H 0.028 -0.955 -3.148; H -1.388 -0.415 -4.042; H 0.138 0.489 -4.195; C 0.171 -3.089 -0.532; H 0.392 -3.671 -1.441; H -0.467 -3.727 0.100; H 1.105 -2.930 0.002; N -0.477 -1.839 -0.853; C -1.741 -2.124 -1.489; H -2.384 -2.740 -0.841; H -1.611 -2.690 -2.425; H -2.283 -1.209 -1.727; C -0.519 1.220 2.153; H 0.308 1.509 2.780; C -1.193 -0.020 2.178; H -0.987 -0.847 2.840; C -2.187 0.001 1.175; H -2.863 -0.805 0.935; C -2.115 1.245 0.522; H -2.724 1.552 -0.314; C -1.081 2.000 1.126; H -0.773 2.997 0.855"}}, "forward_rate_at_300_°C": {"log10_per_s_in_100_Pa_of_N2": {"ωB97M-V": -4.8, "PBE0-D3(BJ)": -5.9, "r²SCAN-D4": -5.2, "ωB97M(2)": -5.0}, "in_ωB97M-V": {"at_high_pressure": {"log10_per_s": -4.8, "Arrhenius_energy_kJ_per_mol": 193, "log10_of_the_prefactor_per_s": 12.8}, "log10_of_the_share_of_10_Pa_of_this_reactant_that_this_step_alone_would_split_at_equilibrium": -1.5}}}, {"reaction": "Hf(N(CH3)2)3Cp → Hf(N(CH3)2)2(CH3N)Cp + CH3", "how": "a covalent bond breaks", "products_less_the_molecule": {"enthalpy_at_298_K_kJ_per_mol": {"ωB97M-V": 341.6, "PBE0-D3(BJ)": 323.9, "r²SCAN-D4": 290.7, "ωB97M(2)": 345.8}, "agreement": "They agree on its sign, and span 55 kJ/mol, or 16% of ωB97M-V's.", "the_same_in_plane_waves": {"rev-vdW-DF2": 310.6, "r²SCAN+rVV10": 294.4, "optB88-vdW": 304.4, "RPBE": 260.4}, "spin–orbit_shift_within_those_kJ_per_mol (self-consistent two-component PBE0's)": 0.1, "PBE0-D3(BJ)_entropy_at_298_K_and_1_bar_J_per_mol_K": 182}, "ceiling_on_the_forward_rate_at_300_°C": {"log10_per_s_in_100_Pa_of_N2": {"ωB97M-V": -11.7, "PBE0-D3(BJ)": -10.1, "r²SCAN-D4": -7.0, "ωB97M(2)": -12.1}, "in_ωB97M-V": {"at_high_pressure": {"log10_per_s": -11.7, "Arrhenius_energy_kJ_per_mol": 340, "log10_of_the_prefactor_per_s": 19.3}, "log10_of_the_share_of_10_Pa_of_this_reactant_that_this_step_alone_would_split_at_equilibrium": -8.8}}}, {"reaction": "Hf(N(CH3)2)3Cp → Hf(N(CH3)2)2Cp + N(CH3)2", "how": "a ligand leaves the metal", "products_less_the_molecule": {"enthalpy_at_298_K_kJ_per_mol": {"ωB97M-V": 376.3, "PBE0-D3(BJ)": 357.4, "r²SCAN-D4": 348.9, "ωB97M(2)": 383.1}, "agreement": "They agree on its sign, and span 34 kJ/mol, or 9% of ωB97M-V's.", "the_same_in_plane_waves": {"rev-vdW-DF2": 360.4, "r²SCAN+rVV10": 350.3, "optB88-vdW": 364.5, "RPBE": 296.8}, "PBE0-D3(BJ)_entropy_at_298_K_and_1_bar_J_per_mol_K": 200}, "ceiling_on_the_forward_rate_at_300_°C": {"log10_per_s_in_100_Pa_of_N2": {"ωB97M-V": -14.1, "PBE0-D3(BJ)": -12.4, "r²SCAN-D4": -11.6, "ωB97M(2)": -14.7}, "in_ωB97M-V": {"at_high_pressure": {"log10_per_s": -14.1, "Arrhenius_energy_kJ_per_mol": 373, "log10_of_the_prefactor_per_s": 19.9}, "log10_of_the_share_of_10_Pa_of_this_reactant_that_this_step_alone_would_split_at_equilibrium": -9.9}}}, {"reaction": "Hf(N(CH3)2)3Cp → Hf(N(CH3)2)3 + Cp", "how": "a ligand leaves the metal", "products_less_the_molecule": {"enthalpy_at_298_K_kJ_per_mol": {"ωB97M-V": 430.1, "PBE0-D3(BJ)": 406.7, "r²SCAN-D4": 395.7, "ωB97M(2)": 439.1}, "agreement": "They agree on its sign, and span 43 kJ/mol, or 10% of ωB97M-V's.", "the_same_in_plane_waves": {"rev-vdW-DF2": 393.5, "r²SCAN+rVV10": 401.9, "optB88-vdW": 393.8, "RPBE": 317.4}, "spin–orbit_shift_within_those_kJ_per_mol (self-consistent two-component PBE0's)": -0.3, "PBE0-D3(BJ)_entropy_at_298_K_and_1_bar_J_per_mol_K": 214}, "ceiling_on_the_forward_rate_at_300_°C": {"log10_per_s_in_100_Pa_of_N2": {"ωB97M-V": -18.4, "PBE0-D3(BJ)": -16.3, "r²SCAN-D4": -15.3, "ωB97M(2)": -19.2}, "in_ωB97M-V": {"at_high_pressure": {"log10_per_s": -18.4, "Arrhenius_energy_kJ_per_mol": 426, "log10_of_the_prefactor_per_s": 20.5}, "log10_of_the_share_of_10_Pa_of_this_reactant_that_this_step_alone_would_split_at_equilibrium": -12.0}}}], "these_channels_together": {"conditions": "10 Pa of the vapour in 100 Pa of N2. In ωB97M-V at 300 °C the fastest is Hf(N(CH3)2)3Cp → Hf(CH3NCH2)(N(CH3)2)Cp + HN(CH3)2, which has only a ceiling. It's for single molecules, with no oligomer counted.", "fastest_of_them_at_300_°C": "the same in every method", "log10_of_the_ceiling_on_the_forward_rate_per_s": {"100 °C": {"ωB97M-V": -11.7, "PBE0-D3(BJ)": -11.3, "r²SCAN-D4": -11.9, "ωB97M(2)": -12.0}, "200 °C": {"ωB97M-V": -5.3, "PBE0-D3(BJ)": -4.9, "r²SCAN-D4": -5.4, "ωB97M(2)": -5.5}, "300 °C": {"ωB97M-V": -1.1, "PBE0-D3(BJ)": -0.8, "r²SCAN-D4": -1.2, "ωB97M(2)": -1.3}, "400 °C": {"ωB97M-V": 1.3, "PBE0-D3(BJ)": 2.1, "r²SCAN-D4": 1.8, "ωB97M(2)": 1.6}}, "spread_across_methods_in_powers_of_ten": {"100 °C": 0.7, "200 °C": 0.6, "300 °C": 0.5, "400 °C": 0.8}, "°C_at_which_the_ceiling_on_the_forward_rate_reaches_0.01_per_s": {"ωB97M-V": 275, "PBE0-D3(BJ)": 265, "r²SCAN-D4": 280, "ωB97M(2)": 280}, "°C_at_which_Hf(N(CH3)2)3Cp → Hf(CH3NCH2)(N(CH3)2)Cp + HN(CH3)2_alone_would_split_1%_of_10_Pa_of_its_reactant_at_equilibrium": {"ωB97M-V": 395, "PBE0-D3(BJ)": 385, "r²SCAN-D4": 400, "ωB97M(2)": 400}}, "species": [{"species": "Hf(N(CH3)2)3Cp", "spin_in_ωB97M-V": "singlet", "in_PBE0-D3(BJ)": {"ligands": [{"ligand": "N(CH3)2", "count": 3, "distances_Å": {"Hf–N": [2.043]}, "summed_bond_order": 0.98, "intrinsic_charge_e": -0.31}, {"ligand": "Cp", "count": 1, "distances_Å": {"Hf–C": [2.514, 2.532, 2.539, 2.553, 2.555]}, "summed_bond_order": 1.03, "intrinsic_charge_e": -0.39}], "centre's_charge_e": {"intrinsic": 1.34, "Bader": 2.39}, "dipole_moment_D": 0.21, "highest_filled_level_eV": -5.55, "orbital_gap_eV": 5.28, "zero_point_energy_kJ_per_mol": 862.3, "entropy_at_298_K_J_per_mol_K": 610, "atoms_Å": "Hf 0.000 0.000 0.000; C 2.888 -0.671 -0.117; H 3.315 -1.665 0.086; H 2.513 -0.674 -1.143; H 3.714 0.053 -0.067; N 1.837 -0.344 0.826; C 2.364 -0.328 2.164; H 1.597 -0.074 2.893; H 3.182 0.402 2.267; H 2.778 -1.308 2.446; C 1.064 2.285 -1.711; H 1.331 2.574 -0.690; H 1.992 2.301 -2.301; H 0.409 3.071 -2.119; N 0.444 0.985 -1.739; C 0.155 0.570 -3.086; H 1.067 0.535 -3.702; H -0.287 -0.427 -3.096; H -0.542 1.256 -3.591; C 0.130 -3.065 -0.562; H 0.301 -3.538 -1.540; H -0.422 -3.792 0.054; H 1.100 -2.902 -0.092; N -0.590 -1.824 -0.694; C -1.880 -2.031 -1.299; H -2.512 -2.713 -0.708; H -1.789 -2.467 -2.305; H -2.425 -1.089 -1.410; C -0.474 1.553 1.973; H 0.363 2.038 2.451; C -1.017 0.296 2.323; H -0.677 -0.347 3.121; C -2.086 0.022 1.447; H -2.696 -0.868 1.449; C -2.194 1.101 0.545; H -2.910 1.192 -0.258; C -1.201 2.050 0.876; H -1.025 2.984 0.364"}}, {"species": "Hf(N(CH3)2)2Cp", "spin_in_ωB97M-V": "doublet", "spins_relaxed_in_DFT": ["doublet"], "in_PBE0-D3(BJ)": {"ligands": [{"ligand": "N(CH3)2", "count": 2, "distances_Å": {"Hf–N": [2.033]}, "summed_bond_order": 1.01, "intrinsic_charge_e": -0.3}, {"ligand": "Cp", "count": 1, "distances_Å": {"Hf–C": [2.452, 2.467, 2.474, 2.548, 2.553]}, "summed_bond_order": 1.22, "intrinsic_charge_e": -0.4}], "centre's_charge_e": {"intrinsic": 1.03, "Bader": 1.88}, "atoms_Å": "Hf 0.000 0.000 0.000; C -3.054 0.456 0.863; H -3.431 0.258 1.877; H -3.888 0.271 0.170; H -2.797 1.512 0.803; N -1.919 -0.375 0.556; C -2.281 -1.775 0.658; H -3.078 -2.043 -0.051; H -2.641 -2.020 1.667; H -1.425 -2.426 0.459; C 0.609 -2.738 -1.356; H 0.647 -3.706 -0.833; H 1.220 -2.835 -2.265; H -0.424 -2.574 -1.678; N 1.068 -1.659 -0.520; C 2.449 -1.827 -0.140; H 2.786 -0.999 0.490; H 2.604 -2.751 0.436; H 3.112 -1.873 -1.017; C 0.512 1.963 -1.416; H 0.488 1.862 -2.490; C -0.547 2.421 -0.598; H -1.540 2.671 -0.941; C -0.103 2.438 0.732; H -0.690 2.705 1.597; C 1.242 1.993 0.758; H 1.873 1.935 1.631; C 1.631 1.736 -0.580; H 2.600 1.383 -0.903"}}, {"species": "N(CH3)2", "spin_in_ωB97M-V": "doublet", "in_PBE0-D3(BJ)": {"bond_lengths_Å": {"C–H": [1.09, 1.1], "C–N": [1.43]}, "atoms_Å": "C 0.000 0.000 0.000; H 0.303 0.885 -0.580; H 0.842 -0.690 0.051; H -0.813 -0.475 -0.570; N -0.434 0.366 1.310; C -1.540 1.269 1.267; H -2.394 0.826 0.733; H -1.858 1.538 2.274; H -1.280 2.189 0.720"}}, {"species": "Hf(N(CH3)2)3", "spin_in_ωB97M-V": "doublet", "spins_relaxed_in_DFT": ["doublet"], "in_PBE0-D3(BJ)": {"ligands": [{"ligand": "N(CH3)2", "count": 3, "distances_Å": {"Hf–N": [2.022]}, "summed_bond_order": 1.01, "intrinsic_charge_e": -0.33}], "centre's_charge_e": {"intrinsic": 0.98, "Bader": 1.86}, "atoms_Å": "Hf 0.000 0.000 0.000; C -2.354 -2.024 -0.473; H -3.412 -1.762 -0.331; H -2.096 -1.823 -1.515; H -2.264 -3.109 -0.321; N -1.496 -1.294 0.423; C -1.784 -1.584 1.807; H -1.625 -2.645 2.047; H -1.147 -0.994 2.475; H -2.824 -1.338 2.065; C 1.406 1.138 -2.569; H 1.626 0.536 -3.462; H 2.279 1.074 -1.915; H 1.306 2.183 -2.896; N 0.222 0.671 -1.896; C -0.938 0.705 -2.756; H -1.837 0.383 -2.218; H -1.138 1.719 -3.127; H -0.821 0.049 -3.631; C 2.451 1.306 1.115; H 3.472 0.939 0.938; H 2.486 1.983 1.980; H 2.164 1.917 0.252; N 1.515 0.226 1.322; C 1.843 -0.559 2.483; H 1.144 -1.389 2.606; H 1.817 0.042 3.404; H 2.850 -0.992 2.406"}}, {"species": "Cp", "spin_in_ωB97M-V": "doublet", "in_PBE0-D3(BJ)": {"bond_lengths_Å": {"C–H": [1.08], "C–C": [1.36, 1.37, 1.42, 1.44, 1.47]}, "atoms_Å": "C 0.000 0.000 0.000; H 0.212 0.166 -1.048; C 0.111 0.969 1.029; H 0.420 1.994 0.902; C -0.247 0.355 2.200; H -0.275 0.806 3.182; C -0.596 -1.044 1.906; H -0.916 -1.769 2.640; C -0.442 -1.245 0.572; H -0.614 -2.160 0.027"}}, {"species": "Hf(N(CH3)2)2(CH3N)Cp", "spin_in_ωB97M-V": "doublet", "spins_relaxed_in_DFT": ["doublet"], "in_PBE0-D3(BJ)": {"ligands": [{"ligand": "CH3N", "count": 1, "distances_Å": {"Hf–N": [1.967]}, "summed_bond_order": 1.2, "intrinsic_charge_e": -0.31}, {"ligand": "N(CH3)2", "count": 1, "distances_Å": {"Hf–N": [2.059]}, "summed_bond_order": 0.93, "intrinsic_charge_e": -0.25}, {"ligand": "N(CH3)2", "count": 1, "distances_Å": {"Hf–N": [2.047]}, "summed_bond_order": 0.97, "intrinsic_charge_e": -0.32}, {"ligand": "Cp", "count": 1, "distances_Å": {"Hf–C": [2.532, 2.535, 2.538, 2.541, 2.546]}, "summed_bond_order": 0.98, "intrinsic_charge_e": -0.39}], "centre's_charge_e": {"intrinsic": 1.26, "Bader": 2.36}, "atoms_Å": "Hf 0.000 0.000 0.000; C 1.901 -1.248 -2.454; H 2.976 -1.418 -2.306; H 1.459 -2.213 -2.748; H 1.766 -0.589 -3.326; N 1.241 -0.768 -1.319; C -2.251 -1.836 -1.025; H -2.061 -1.180 -1.877; H -3.306 -1.717 -0.733; H -2.129 -2.871 -1.376; N -1.357 -1.547 0.066; C -1.574 -2.442 1.173; H -2.601 -2.363 1.562; H -1.427 -3.490 0.873; H -0.882 -2.221 1.985; C 2.161 -0.926 2.018; H 2.018 -1.720 2.767; H 2.975 -0.283 2.386; H 2.490 -1.391 1.089; N 0.945 -0.175 1.807; C 0.525 0.456 3.032; H 1.290 1.145 3.423; H -0.395 1.026 2.893; H 0.332 -0.285 3.822; C -0.761 1.720 -1.708; H -0.788 1.415 -2.743; C 0.351 2.287 -1.043; H 1.313 2.497 -1.486; C -0.018 2.529 0.296; H 0.617 2.945 1.063; C -1.348 2.096 0.465; H -1.926 2.146 1.376; C -1.807 1.595 -0.777; H -2.789 1.192 -0.970"}}, {"species": "CH3", "spin_in_ωB97M-V": "doublet", "in_PBE0-D3(BJ)": {"bond_lengths_Å": {"C–H": [1.08]}, "atoms_Å": "C 0.000 0.000 0.000; H 0.208 0.568 0.894; H -0.318 -1.029 0.076; H 0.110 0.460 -0.970"}}, {"species": "Hf(CH3NCH2)(N(CH3)2)Cp", "spin_in_ωB97M-V": "singlet", "spins_relaxed_in_DFT": ["singlet", "triplet"], "in_PBE0-D3(BJ)": {"ligands": [{"ligand": "CH3NCH2", "count": 1, "distances_Å": {"Hf–C": [2.159], "Hf–N": [1.96]}, "summed_bond_order": 1.93, "intrinsic_charge_e": -0.59}, {"ligand": "N(CH3)2", "count": 1, "distances_Å": {"Hf–N": [2.045]}, "summed_bond_order": 0.98, "intrinsic_charge_e": -0.31}, {"ligand": "Cp", "count": 1, "distances_Å": {"Hf–C": [2.509, 2.511, 2.513, 2.539, 2.541]}, "summed_bond_order": 1.02, "intrinsic_charge_e": -0.4}], "centre's_charge_e": {"intrinsic": 1.3, "Bader": 2.25}, "atoms_Å": "Hf 0.000 0.000 0.000; C -1.384 1.649 -0.158; H -1.856 2.121 0.713; H -1.960 1.864 -1.066; N 0.057 1.939 -0.279; C 0.495 3.298 -0.308; H 0.110 3.826 -1.192; H 1.586 3.351 -0.336; H 0.149 3.856 0.573; C 0.070 -2.367 -2.095; H -0.808 -2.667 -2.685; H 0.958 -2.650 -2.679; H 0.071 -2.960 -1.180; N 0.051 -0.953 -1.808; C 0.032 -0.197 -3.045; H -0.849 -0.450 -3.652; H 0.919 -0.410 -3.659; H 0.008 0.874 -2.844; C -1.030 -0.800 2.143; H -2.046 -0.508 2.357; C -0.624 -1.976 1.467; H -1.282 -2.733 1.066; C 0.782 -1.975 1.394; H 1.399 -2.733 0.934; C 1.249 -0.799 2.029; H 2.284 -0.511 2.145; C 0.132 -0.084 2.506; H 0.157 0.864 3.022"}}, {"species": "HN(CH3)2", "spin_in_ωB97M-V": "singlet", "in_PBE0-D3(BJ)": {"bond_lengths_Å": {"C–H": [1.09, 1.1], "C–N": [1.45], "N–H": [1.01]}, "atoms_Å": "C 0.000 0.000 0.000; H -0.868 -0.658 0.091; H -0.229 0.743 -0.765; H 0.844 -0.614 -0.354; N 0.241 0.653 1.266; H 0.952 1.363 1.157; C 0.626 -0.271 2.308; H 1.496 -0.897 2.051; H -0.209 -0.944 2.522; H 0.853 0.274 3.225"}}, {"species": "HfH(N(CH3)2)2Cp", "spin_in_ωB97M-V": "singlet", "in_PBE0-D3(BJ)": {"ligands": [{"ligand": "N(CH3)2", "count": 1, "distances_Å": {"Hf–N": [2.012]}, "summed_bond_order": 1.04, "intrinsic_charge_e": -0.25}, {"ligand": "N(CH3)2", "count": 1, "distances_Å": {"Hf–N": [2.034]}, "summed_bond_order": 0.99, "intrinsic_charge_e": -0.3}, {"ligand": "Cp", "count": 1, "distances_Å": {"Hf–C": [2.485, 2.494, 2.501, 2.534, 2.542]}, "summed_bond_order": 1.12, "intrinsic_charge_e": -0.33}, {"ligand": "H", "count": 1, "distances_Å": {"Hf–H": [1.859]}, "summed_bond_order": 0.79, "intrinsic_charge_e": -0.35}], "centre's_charge_e": {"intrinsic": 1.22, "Bader": 2.28}, "atoms_Å": "Hf 0.000 0.000 0.000; C -2.680 -1.318 -1.294; H -3.251 -0.842 -0.496; H -3.096 -0.977 -2.253; H -2.854 -2.401 -1.235; N -1.287 -0.999 -1.182; C -0.496 -1.619 -2.226; H -0.793 -1.277 -3.227; H -0.572 -2.714 -2.201; H 0.573 -1.381 -2.106; C 2.039 2.128 -0.663; H 2.273 1.837 0.366; H 1.788 3.199 -0.661; H 2.965 2.008 -1.243; N 0.970 1.323 -1.202; C 0.665 1.692 -2.560; H 0.375 2.751 -2.637; H 1.530 1.547 -3.223; H -0.161 1.095 -2.950; C -1.905 0.963 1.290; H -2.787 1.260 0.743; C -1.677 -0.297 1.887; H -2.344 -1.145 1.850; C -0.405 -0.272 2.487; H 0.073 -1.089 3.002; C 0.147 1.013 2.282; H 1.119 1.341 2.618; C -0.780 1.780 1.549; H -0.649 2.801 1.227; H 1.329 -1.227 0.431"}}, {"species": "CH3NCH2", "spin_in_ωB97M-V": "singlet", "in_PBE0-D3(BJ)": {"bond_lengths_Å": {"C–H": [1.09, 1.1], "C–N": [1.26, 1.44]}, "atoms_Å": "C 0.000 0.000 0.000; H 0.490 0.944 -0.275; H -1.029 0.052 0.350; N 0.572 -1.117 -0.072; C 1.933 -1.149 -0.540; H 2.561 -1.608 0.227; H 1.991 -1.792 -1.421; H 2.336 -0.158 -0.790"}}], "relaxed_again_in_plane_waves": {"method": "From the same search, relaxed in rev-vdW-DF2 with the spin held, and with vibrations by finite differences. Its entropy is harmonic, at 1 bar, with softer modes raised to 50 cm⁻¹.", "species": [{"species": "Hf(N(CH3)2)3Cp", "in_rev-vdW-DF2": {"spin": "singlet", "entropy_at_298_K_J_per_mol_K": 635, "wavenumbers_cm⁻¹_(imaginary_as_negative)": "26 30 50 64 71 78 92 96 111 169 181 187 194 202 210 229 233 236 237 246 271 285 292 305 313 322 325 513 517 518 607 608 763 771 774 835 836 867 869 945 947 962 1003 1008 1042 1045 1047 1052 1054 1066 1066 1069 1117 1118 1118 1122 1130 1140 1145 1232 1234 1235 1248 1357 1360 1386 1386 1388 1411 1412 1413 1419 1421 1425 1426 1429 1432 1434 1437 1443 1444 1445 1459 1460 1461 2835 2840 2841 2845 2848 2852 2860 2871 2871 2873 2879 2881 2968 2982 3002 3009 3011 3030 3122 3126 3137 3142 3151"}}]}, "run_times": ["search over shapes, conformers and spins, with the learned potential OrbMol-v2, 6 runs (28 to 38 atoms): 153 to 440 s each on 16 vCPUs (AMD EPYC, Intel Xeon).", "rev-vdW-DF2 relaxations and vibrations in plane waves, in the DFT code (38 atoms): 4,995 s on 16 vCPUs (Intel Xeon).", "single points in four functionals in plane waves, in the DFT code, 9 runs (28 to 38 atoms): 170 to 338 s each on 16 vCPUs (AMD EPYC, Intel Xeon).", "PBE0-D3(BJ) relaxations and vibrations, in the DFT code, 6 runs (28 to 38 atoms): 386 to 3,593 s each on 16 vCPUs (AMD EPYC, Intel Xeon).", "single points in four functionals, with PBE0's charges and bond orders, in the DFT code, 8 runs (28 to 38 atoms): 147 to 1,647 s each on 16 vCPUs (AMD EPYC, Intel Xeon).", "survey of the ways to fall apart, with the learned potential OrbMol-v2 (38 atoms): 164 s on 16 vCPUs (AMD EPYC).", "PBE0 single points without and with spin–orbit coupling, in the DFT code, 5 runs (30 to 38 atoms): 13 to 308 s each on 16 vCPUs (AMD EPYC, Intel Xeon).", "CCSD(T), not tried on CPUs once it had given no value on a GPU, 7 runs: 1 to 4 s each on 4 vCPUs (AMD EPYC, Intel Xeon).", "PBE0 single points without and with spin–orbit coupling, in the DFT code, 3 runs (28 to 29 atoms): 87 to 400 s each on 8 vCPUs (AMD EPYC, Intel Xeon).", "search over shapes, conformers and spins, with the learned potential OrbMol-v2, 5 runs (4 to 10 atoms): 13 to 23 s each on 4 vCPUs (AMD EPYC, Intel Xeon).", "PBE0-D3(BJ) relaxations and vibrations, in the DFT code, 5 runs (4 to 10 atoms): 8 to 37 s each on 4 vCPUs (AMD EPYC).", "single points in four functionals, with PBE0's charges and bond orders, in the DFT code, 5 runs (4 to 10 atoms): 8 to 36 s each on 4 vCPUs (AMD EPYC).", "PBE0 single points without and with spin–orbit coupling, in the DFT code, 5 runs (4 to 10 atoms): 3 to 12 s each on 4 vCPUs (AMD EPYC).", "CCSD(T) in a triple-zeta basis, and MP2 in a quadruple-zeta one, in the DFT code, 4 runs (8 to 10 atoms): 8 to 84 s each on 8 vCPUs (AMD EPYC).", "single points in four functionals in plane waves, in the DFT code, 5 runs (4 to 10 atoms): 61 to 91 s each on 8 vCPUs (AMD EPYC).", "CCSD(T) in a triple-zeta basis, and MP2 in a quadruple-zeta one, in the DFT code (4 atoms): 4 s on 4 vCPUs (AMD EPYC).", "search for a saddle point, with the learned potential OrbMol-v2, 4 runs (38 atoms): 966 to 1,672 s each on 16 vCPUs (AMD EPYC, Intel Xeon).", "PBE0-D3(BJ) saddle search and vibrations, in the DFT code, 2 runs (38 atoms): 1,327 to 3,044 s each on 16 vCPUs (Intel Xeon)."]}